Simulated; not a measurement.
{"formula": "RbGdTeSe", "space_group": "R3m", "property": "Bader charges", "method": {"name": "r²SCAN+rVV10, with Bader's analysis of the density", "program": "our DFT code", "known_error": "In our tests on over 100 crystals, our DFT code's and VASP's mean charges of an element differed by 0.01 e in the median, and by about 0.3 e at most, in perchlorates, where our DFT code's match a calculation with all the electrons."}, "notes": ["A Bader charge is not an oxidation state: in a salt it's usually smaller, and in an alloy it also counts how the atoms share the space.", "Our own script averages the atoms' charges, and gives any maximum of the density on a bond between two like atoms of a non-metal or metalloid to those atoms.", "The values leave out spin–orbit coupling.", "The remaining notes are on the crystal's structure and ground state.", "The gap in r²SCAN+rVV10 is typically 20 to 30% too narrow, by our tests.", "With spin–orbit coupling a gap in r²SCAN+rVV10 is usually too narrow, so it needn't be nearer the real one than the gap without.", "r²SCAN+rVV10 can choose the wrong magnetic order, or give one to a crystal that really has none."], "structure": {"cell": {"a": 4.375, "c": 24.559}, "sites": [["Rb", "3a", 0, 0, 0], ["Gd", "3a", 0, 0, 0.49], ["Te", "3a", 0, 0, 0.23], ["Se", "3a", 0, 0, 0.7626]], "relaxed_in": "r²SCAN+rVV10", "starting_structure": "a calculated one from the Open Quantum Materials Database"}, "values": {"mean_charges_e": {"Rb": 0.78, "Gd": 1.82, "Te": -1.26, "Se": -1.35}, "mean_basin_volumes_Å3": {"Rb": 29.0, "Gd": 18.5, "Te": 47.8, "Se": 40.5}}, "ground_state": {"method": "r²SCAN+rVV10", "program": "our DFT code", "energy_above_hull_meV_per_atom": 13, "magnetic_order": "antiferromagnetic"}, "run_times": {"this_property": ["Our DFT code, r²SCAN+rVV10 single point with Bader charges (8 atoms, 196 k-points, spin-polarised): 65 s on 16 vCPUs (Intel Xeon)."]}}